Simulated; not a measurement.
{"formula": "CeAg2SnBr8", "space_group": "P2/m", "property": "plasma frequency and Fermi velocity", "method": {"name": "r²SCAN+rVV10", "program": "The DFT code and BoltzTraP2 26.3.1", "known_error": "In our tests on 28 metals, its plasma frequencies missed the measured ones by 13% in the median and were mostly too high, most of all in the magnets Fe and FeSn, at 1.7 and 2.6 times the measured."}, "notes": ["BoltzTraP2 interpolated the bands from 1146 irreducible k-points. The sums over the Fermi surface are at 300 K, without spin–orbit coupling. The plasma frequency is Drude's, unscreened. All electrons are taken to have one mean free path λ, which isn't calculated. Correlations that make electrons heavier are left out.", "These are the figures of the magnetic order that is given, and can change much with that order.", "Where Ce's 4f states lie at the Fermi level, their correlation can make the real velocity and plasma frequency far lower.", "The remaining notes are on the crystal's structure and ground state.", "r²SCAN leaves the 4f electron of trivalent Ce at the Fermi level, which can make an insulator a metal. A partly filled 4f shell has several states in r²SCAN, and a calculation can end in one that is up to 0.1 eV per atom above the lowest.", "Without a U, r²SCAN+rVV10 can turn an insulating oxide or halide with moments into a metal.", "r²SCAN+rVV10 can give a metal moments that are too large, or that the real one lacks, and can choose the wrong order."], "caution": "The crystal's structure or ground state is in some doubt; see the notes after the results.", "structure": {"cell": {"a": 6.472, "b": 8.454, "c": 6.824, "beta": 93.1}, "sites": [["Ag", "2i", 0, 0.2558, 0], ["Ce", "1g", 0.5, 0, 0.5], ["Sn", "1h", 0.5, 0.5, 0.5], ["Br", "2m", 0.2361, 0, 0.1538], ["Br", "2n", 0.2302, 0.5, 0.168], ["Br", "4o", 0.2584, 0.2515, 0.6616]], "relaxed_in": "r²SCAN+rVV10", "starting_structure": "a calculated one from the Alexandria database"}, "values": {"plasma_frequency_eV": 1.4, "rms_fermi_velocity_1e5_m_per_s": 1.65, "resistivity_times_mean_free_path_1e-16_ohm_m2": 68.0, "lowest_plasma_frequency_eV": 0.49, "highest_plasma_frequency_eV": 2.25, "resistivity_times_mean_free_path_along_best_axis_1e-16_ohm_m2": 27.9, "resistivity_times_mean_free_path_along_worst_axis_1e-16_ohm_m2": 384, "spin_polarisation_of_current_percent": -14}, "ground_state": {"method": "r²SCAN+rVV10", "program": "dft", "energy_above_hull_meV_per_atom": 74, "magnetic_order": "ferromagnetic", "kind_of_order_is_decided_in_this_method": false}, "notes_on_the_results": {"notes": ["The plasma frequency is 2.25 eV along [101], 0.78 along b and 0.49 at 3° from [10−1], with a root mean square of 1.40.", "The resistivity times λ is 27.9 × 10⁻¹⁶ Ω m² along [101], 175 along b and 384 at 3° from [10−1], with a harmonic mean of 68.0.", "The mean plasma frequency is 0.92 eV for the majority spin and 1.06 eV for the minority spin, which add in squares. In these sums the two spins have 0.73 and 0.13 states per eV and atom, with root-mean-square velocities of 1.17 and 3.27 × 10⁵ m/s. With one relaxation time, the current's spin polarisation is 14%, in favour of the minority spin.", "The remaining notes are on the crystal's structure and ground state.", "The magnetic order is undecided, since the lowest states are too close to rank with confidence.", "The ground state's Fermi level lies about 0.3 eV below a gap of about 0.6 eV, with 1 hole between them for every 12 atoms."]}, "run_times": {"this_property": ["r²SCAN+rVV10 single point with band energies, 8 runs (12 atoms, 240 k-points, spin-polarised): from 85 s (bands at 168 k-points) to 6.4 min (bands at 320 k-points) on 16 vCPUs, summing to 31 min.", "BoltzTraP2, band interpolation and Boltzmann transport, 4 runs (12 atoms, 5 bands): from 2 s (65 irreducible k-points) to 6 s (1,146 irreducible k-points) on 4 vCPUs (AMD EPYC), summing to 12 s.", "Together these used 8.3 vCPU-hours."]}}